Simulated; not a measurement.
{"material": "amorphous SiO₂/largely crystalline HfO₂ with an oxide layer of 50% Ce and 50% Gd", "family": "dipole layers between amorphous silica and largely crystalline hafnia", "design": {"dopant": "Ce", "codopant": "Gd", "share": 50}, "added_cations_1e14_per_cm2": {"Ce": 3.63, "Gd": 3.63}, "method": "Learned potentials made this structure. NEP89 quenched the two films, and PET-MAD relaxed them, and then, with every mass set to 25 u, melted the middle of the stack at 5000 K, held it at 3200 K for 4.5 ps, cooled it to 1400 K in 9 ps and then to 100 K, and relaxed it. r²SCAN in VASP at 420 eV (PAW, Γ point, dipole correction) then relaxed it for up to 12 steps, towards 0.12 eV/Å. Atoms tagged 0 stayed where the potentials put them, and those tagged 2 moved as one body. A threshold shift is the vacuum step of a blank, which is the same stack with a layer of HfO₂, less this stack's. The learned potential is poor for open 4f shells, so it melted Y in place of Gd, and only the DFT relaxation tells the two apart. There Gd is trivalent, with its 4f electrons held in the core, so their levels are left out of the gap. Our DFT code has no PAW file of Eu, Gd or Yb with 4f in the core, so VASP calculated these cells. The undoped ones are our DFT code's.", "check_against_measurements": "This method missed its check: for six elements, differences between mean shifts were 0.32 V off, where 0.25 was allowed and predicting no change gives 0.44. That supports a large change's direction, and not its size. The other quantities are unchecked. No measured shift was compared for Ce. Measured with Gd alone, in other stacks: about −0.35 V from a cap of unknown dose, though +0.11 V without the gate's silicon overlayer (Caraveo-Frescas et al., Applied Physics Letters, 2012).", "limits": "There is no silicon channel, gate metal or fixed charge, and the layer was put at the interface by hand. The potentials have no explicit long-range electrostatics. PET-MAD's energies favour large dipoles more than r²SCAN's do, so it probably exaggerates differences between layers. The slab's free faces can set its gap. The melt's height is fixed by an assumed volume for each oxide, which the added thickness mostly repeats.", "note": "This is one small glass. Its step scatters from glass to glass by 0.6 to 1.2 V, depending on the layer, so only the mean of many is a prediction. A state's shares are of its weight inside VASP's PAW spheres, and another division would give other shares.", "zero_of_the_shifts": "The blank only adds HfO₂ to HfO₂, which should shift nothing, yet its vacuum step lies 0.26 ± 0.05 V from that of the stack with no layer, for an unknown cause. So the zero of these shifts is unsure by about that much, and those from the blank were mostly more negative than the measured ones.", "threshold_shift_of_all_cells_V": {"mean": -0.372, "standard_error": 0.061, "cells": 125, "mean_from_the_stack_with_no_layer": -0.116}, "r2SCAN": {"vacuum_step_hafnia_less_silica_eV": -0.56, "slab_gap_eV": 0.687, "highest_filled_state_shares": {"Si": 0.0, "O": 0.91, "Hf": 0.06, "Ce": 0.02, "Gd": 0.01}, "lowest_empty_state_shares": {"Si": 0.0, "O": 0.01, "Hf": 0.0, "Ce": 0.99, "Gd": 0.0}, "threshold_shift_V": -0.68, "largest_force_left_eV_per_angstrom": 0.187, "dopants": {"Ce": {"effective_coordination_number": 5.68, "oxygen_bond_angstrom": 2.26, "share_of_its_oxygens_on_Si": 0.57, "share_of_its_oxygens_on_Hf": 0.57}, "Gd": {"effective_coordination_number": 5.38, "oxygen_bond_angstrom": 2.292, "share_of_its_oxygens_on_Si": 0.6, "share_of_its_oxygens_on_Hf": 0.55}}, "Si_O_Si_bridges": 38, "oxygens_on_one_Si": 20, "O_O_bonds": 0}, "structure_from_the_learned_potentials": {"cell_angstrom": [10.5, 10.5, 29.0], "elements": "Si Si O O O O Si Si O Si Si Si O O Si O O O O O Si Si Si O Si Si O O Si Si O Si O O O O O Si Si O O O O O O O O O O O Si O Si O O O Si O O O Si O O O O O O O O Si Si O O O O O Hf Hf Hf O O O Hf O O O O O Hf O Hf O Hf O O O O Hf O O Hf O Hf Hf Hf O O Hf Hf O Hf O O O O O Hf O O O O O Hf Hf Hf O Hf O Hf O O O O O O Hf O O O O O Hf O Hf O Ce O Gd O O O Gd O O O Gd O Gd O Ce Ce Ce O O O O", "tags": "1110111010001000001010101001111100010000111001100100101001011110011001011121111112121222212121211222122211121122221211122121211222111122222211211111111111111111111111", "positions_angstrom": [[7.45, 1.059, 12.948], [8.106, 1.074, 9.043], [1.819, 5.643, 9.372], [2.651, 1.291, 7.071], [4.383, 1.75, 15.551], [4.675, 7.603, 14.977], [8.249, 7.89, 14.905], [8.625, 1.405, 5.962], [4.843, 4.395, 13.12], [2.862, 2.906, 7.002], [1.826, 6.92, 8.355], [10.411, 3.842, 5.912], [0.249, 5.827, 15.645], [6.499, 3.457, 7.235], [7.624, 4.631, 7.279], [4.256, 3.054, 6.08], [7.015, 5.874, 6.455], [8.949, 10.359, 5.539], [3.156, 9.806, 14.139], [7.37, 8.236, 5.414], [0.2, 0.222, 10.713], [3.783, 0.12, 7.109], [2.622, 4.319, 9.829], [3.461, 9.398, 6.078], [3.403, 8.519, 15.199], [7.291, 8.768, 8.62], [8.755, 1.414, 7.605], [4.638, 2.324, 11.42], [8.985, 3.769, 12.608], [7.678, 4.0, 10.14], [7.77, 6.546, 15.733], [1.776, 6.076, 15.319], [2.096, 7.242, 5.209], [6.136, 8.044, 7.73], [7.091, 1.838, 5.476], [2.402, 5.034, 14.275], [9.135, 4.276, 6.825], [0.604, 6.722, 5.696], [6.324, 7.329, 6.266], [3.176, 3.6, 8.46], [10.415, 9.308, 11.492], [0.712, 1.185, 11.929], [7.531, 2.441, 9.673], [7.843, 4.937, 8.843], [9.776, 2.42, 5.33], [7.552, 8.06, 10.047], [1.808, 8.233, 9.304], [1.421, 3.504, 6.495], [3.222, 7.095, 7.531], [8.936, 4.395, 11.1], [3.409, 7.758, 6.053], [8.639, 8.682, 7.661], [4.936, 3.921, 11.575], [4.869, 7.239, 5.544], [3.244, 9.713, 11.168], [10.0, 7.893, 5.431], [8.78, 8.806, 6.012], [1.368, 0.194, 9.608], [7.026, 10.352, 8.868], [8.18, 2.371, 12.388], [1.319, 2.674, 12.286], [9.551, 7.977, 13.894], [9.274, 0.587, 10.066], [5.224, 0.85, 6.884], [3.758, 9.966, 8.57], [8.342, 4.593, 13.817], [3.907, 4.784, 10.671], [0.204, 5.249, 5.075], [0.657, 6.54, 7.313], [2.609, 9.62, 9.675], [5.748, 2.313, 6.363], [6.067, 1.374, 13.71], [2.542, 3.086, 16.525], [6.298, 9.53, 20.242], [7.877, 2.505, 23.919], [6.86, 10.484, 11.824], [4.998, 7.93, 19.78], [5.011, 4.05, 19.77], [2.222, 9.292, 18.56], [0.728, 4.303, 18.264], [6.208, 2.502, 20.37], [2.627, 6.01, 23.913], [9.965, 7.699, 19.808], [10.318, 2.508, 23.862], [2.698, 6.095, 16.643], [7.879, 6.004, 23.914], [2.62, 9.509, 23.917], [10.272, 7.761, 21.905], [9.023, 7.757, 23.492], [0.817, 7.801, 18.257], [6.436, 9.505, 22.392], [0.079, 2.187, 15.676], [9.024, 0.754, 23.494], [6.071, 7.853, 18.115], [7.549, 4.252, 22.102], [5.839, 5.979, 20.104], [8.602, 0.196, 13.692], [3.77, 0.756, 23.492], [5.022, 0.755, 21.907], [7.552, 0.753, 22.106], [2.162, 2.834, 18.488], [5.023, 7.754, 21.905], [3.77, 7.758, 23.489], [3.773, 4.257, 23.494], [10.165, 0.794, 19.652], [8.708, 7.679, 18.174], [6.126, 0.862, 17.938], [1.187, 6.01, 22.386], [3.658, 3.593, 14.796], [9.008, 2.381, 19.78], [6.437, 6.004, 22.391], [7.55, 7.756, 22.104], [5.022, 4.255, 21.909], [10.274, 0.756, 21.906], [8.74, 4.436, 17.812], [10.319, 6.009, 23.859], [9.293, 0.687, 15.662], [1.016, 2.478, 20.204], [1.588, 0.792, 18.103], [2.3, 7.76, 22.098], [2.302, 0.759, 22.101], [1.021, 9.539, 20.219], [6.436, 2.502, 22.392], [6.023, 2.461, 16.564], [1.184, 9.51, 22.387], [9.333, 0.43, 17.718], [5.236, 0.811, 19.764], [10.314, 9.51, 23.862], [1.187, 2.508, 22.389], [2.625, 2.509, 23.918], [9.004, 9.58, 19.913], [0.492, 10.187, 15.157], [7.121, 7.844, 13.636], [8.167, 9.209, 15.873], [5.061, 9.505, 23.86], [9.024, 4.254, 23.49], [5.067, 2.505, 23.866], [5.069, 6.009, 23.865], [7.872, 9.505, 23.925], [2.301, 4.258, 22.102], [0.838, 6.058, 20.272], [9.826, 4.179, 19.743], [10.273, 4.254, 21.904], [1.916, 6.033, 18.454], [0.078, 3.499, 12.952], [4.426, 0.559, 12.56], [6.02, 3.926, 18.074], [2.152, 0.952, 15.8], [6.387, 4.361, 11.026], [3.021, 9.276, 16.615], [2.527, 2.328, 13.379], [0.921, 9.065, 13.474], [2.057, 7.611, 14.692], [5.376, 4.254, 15.624], [3.877, 9.8, 19.551], [9.522, 4.103, 15.745], [8.767, 5.928, 19.976], [6.025, 5.955, 14.356], [3.915, 2.227, 19.265], [7.65, 9.526, 18.127], [7.374, 5.937, 18.103], [8.212, 8.742, 11.955], [7.83, 2.214, 15.832], [3.184, 4.602, 19.162], [1.763, 3.368, 10.866], [3.22, 7.448, 19.112]]}, "structure_after_r2SCAN": {"cell_angstrom": [10.5, 10.5, 29.0], "elements": "Si Si O O O O Si Si O Si Si Si O O Si O O O O O Si Si Si O Si Si O O Si Si O Si O O O O O Si Si O O O O O O O O O O O Si O Si O O O Si O O O Si O O O O O O O O Si Si O O O O O Hf Hf Hf O O O Hf O O O O O Hf O Hf O Hf O O O O Hf O O Hf O Hf Hf Hf O O Hf Hf O Hf O O O O O Hf O O O O O Hf Hf Hf O Hf O Hf O O O O O O Hf O O O O O Hf O Hf O Ce O Gd O O O Gd O O O Gd O Gd O Ce Ce Ce O O O O", "tags": "1110111010001000001010101001111100010000111001100100101001011110011001011121111112121222212121211222122211121122221211122121211222111122222211211111111111111111111111", "positions_angstrom": [[7.469, 1.016, 12.879], [8.088, 1.082, 9.036], [1.848, 5.661, 9.392], [2.651, 1.291, 7.071], [4.519, 1.697, 15.533], [4.847, 7.491, 14.876], [8.446, 7.786, 14.807], [8.625, 1.405, 5.962], [4.907, 4.241, 13.072], [2.862, 2.906, 7.002], [1.826, 6.92, 8.355], [10.411, 3.842, 5.912], [0.364, 5.797, 15.456], [6.499, 3.457, 7.235], [7.624, 4.631, 7.279], [4.256, 3.054, 6.08], [7.015, 5.874, 6.455], [8.949, 10.359, 5.539], [3.38, 9.718, 14.024], [7.37, 8.236, 5.414], [0.208, 0.249, 10.637], [3.783, 0.12, 7.109], [2.656, 4.332, 9.831], [3.461, 9.398, 6.078], [3.576, 8.411, 15.084], [7.291, 8.768, 8.62], [8.755, 1.414, 7.605], [4.689, 2.293, 11.239], [9.06, 3.696, 12.546], [7.708, 3.978, 10.12], [7.968, 6.448, 15.632], [1.907, 5.992, 15.165], [2.096, 7.242, 5.209], [6.136, 8.044, 7.73], [7.091, 1.838, 5.476], [2.512, 4.914, 14.141], [9.135, 4.276, 6.825], [0.604, 6.722, 5.696], [6.324, 7.329, 6.266], [3.176, 3.6, 8.46], [10.447, 9.302, 11.348], [0.764, 1.168, 11.861], [7.477, 2.437, 9.647], [7.843, 4.937, 8.843], [9.776, 2.42, 5.33], [7.558, 8.065, 10.043], [1.764, 8.258, 9.254], [1.421, 3.504, 6.495], [3.222, 7.095, 7.531], [9.028, 4.282, 11.024], [3.409, 7.758, 6.053], [8.639, 8.682, 7.661], [4.987, 3.877, 11.51], [4.869, 7.239, 5.544], [3.11, 9.701, 11.158], [10.0, 7.893, 5.431], [8.78, 8.806, 6.012], [1.347, 0.234, 9.496], [7.026, 10.352, 8.868], [8.249, 2.304, 12.344], [1.398, 2.632, 12.273], [9.702, 7.92, 13.732], [9.266, 0.639, 10.058], [5.224, 0.85, 6.884], [3.758, 9.966, 8.57], [8.389, 4.554, 13.715], [3.965, 4.795, 10.646], [0.204, 5.249, 5.075], [0.657, 6.54, 7.313], [2.561, 9.637, 9.629], [5.748, 2.313, 6.363], [6.076, 1.392, 13.6], [2.616, 3.009, 16.415], [6.411, 9.442, 20.096], [7.977, 2.412, 23.764], [6.832, 10.459, 11.762], [5.113, 7.843, 19.645], [5.123, 3.951, 19.641], [2.345, 9.183, 18.436], [0.852, 4.219, 18.112], [6.301, 2.403, 20.231], [2.727, 5.917, 23.758], [10.088, 7.609, 19.661], [10.419, 2.415, 23.707], [2.803, 5.966, 16.508], [7.979, 5.911, 23.759], [2.721, 9.416, 23.762], [10.373, 7.668, 21.75], [9.124, 7.664, 23.337], [0.946, 7.697, 18.119], [6.537, 9.412, 22.237], [0.199, 2.065, 15.574], [9.125, 0.661, 23.339], [6.197, 7.759, 17.998], [7.65, 4.159, 21.948], [5.948, 5.884, 19.957], [8.596, 0.101, 13.59], [3.871, 0.663, 23.337], [5.123, 0.662, 21.752], [7.652, 0.66, 21.951], [2.282, 2.746, 18.384], [5.124, 7.661, 21.75], [3.871, 7.665, 23.334], [3.873, 4.164, 23.339], [10.296, 0.692, 19.509], [8.827, 7.593, 18.064], [6.277, 0.772, 17.831], [1.288, 5.917, 22.231], [3.784, 3.52, 14.778], [9.152, 2.276, 19.625], [6.537, 5.911, 22.236], [7.651, 7.663, 21.949], [5.123, 4.162, 21.754], [10.374, 0.663, 21.751], [8.857, 4.31, 17.704], [10.42, 5.916, 23.704], [9.417, 0.577, 15.548], [1.136, 2.396, 20.06], [1.711, 0.685, 17.988], [2.401, 7.667, 21.943], [2.402, 0.666, 21.946], [1.146, 9.433, 20.076], [6.536, 2.409, 22.237], [6.172, 2.371, 16.504], [1.285, 9.417, 22.232], [9.476, 0.329, 17.573], [5.338, 0.717, 19.636], [10.415, 9.417, 23.706], [1.288, 2.415, 22.234], [2.726, 2.416, 23.763], [9.136, 9.494, 19.771], [0.604, 10.12, 14.893], [7.279, 7.774, 13.56], [8.372, 9.106, 15.759], [5.162, 9.412, 23.705], [9.124, 4.16, 23.334], [5.168, 2.412, 23.711], [5.17, 5.916, 23.71], [7.972, 9.412, 23.77], [2.402, 4.165, 21.948], [0.956, 5.96, 20.121], [9.956, 4.079, 19.598], [10.374, 4.161, 21.749], [2.049, 5.936, 18.336], [0.141, 3.44, 12.945], [4.486, 0.55, 12.435], [6.163, 3.84, 17.973], [2.266, 0.847, 15.708], [6.453, 4.383, 11.041], [3.143, 9.152, 16.489], [2.62, 2.226, 13.323], [1.158, 8.989, 13.236], [2.236, 7.518, 14.539], [5.507, 4.173, 15.561], [4.006, 9.696, 19.399], [9.682, 4.019, 15.659], [8.897, 5.829, 19.837], [6.222, 5.8, 14.229], [4.055, 2.135, 19.071], [7.758, 9.438, 18.01], [7.494, 5.852, 18.004], [8.3, 8.743, 11.93], [7.931, 2.059, 15.684], [3.295, 4.494, 19.036], [1.82, 3.376, 10.874], [3.345, 7.351, 18.969]]}, "run_times": ["melt and quench of 2 cells with the learned potential PET-MAD, 64 runs (166 atoms): 2,301 to 6,951 s each on 4 vCPUs (AMD EPYC, Intel Xeon).", "r²SCAN relaxation in VASP, 128 runs (166 atoms): 1,410 to 22,341 s each on 16 vCPUs (AMD EPYC, Intel Xeon).", "HSE06 single point in VASP, 4 runs (166 atoms): 1,555 to 2,785 s each on 16 vCPUs (AMD EPYC, Intel Xeon)."]}